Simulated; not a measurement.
{"formula": "CoNiPd4", "space_group": "C2/m", "property": "magnetic ground state among collinear orders", "method": {"name": "r²SCAN", "program": "dft", "known_error": "On metals of V to Ni other than oxides and halides in our tests, it told rightly whether a magnet has a net moment or is an antiferromagnet in 82 of 96, made strong magnets' net moments 14% too large on average, and gave moments to 13 of 22 that have no magnetic order. Its competing phases and elements may have used any of our builds. Put on one zero, their energies agreed within 0.13 meV per atom in nine of ten, but about one magnetic run in fifty ended in another state."}, "notes": ["The moments are spins alone, and a site's is that within a sphere whose radius is about 0.4 of its atom's shortest bond.", "A label such as Pd1 counts that element's sites, in the structure's order.", "r²SCAN puts the magnetic metals Cr, Fe and Co too low in energy beside many of their compounds, so one that has been made can seem unstable, most of all where that element is among its competing phases.", "Plain r²SCAN's moments in the antiferromagnetic metals that we tested were about right where the measured ones are large, but 1 to 2 μB too high where those are about 2 μB or less. Plain r²SCAN also gives moments, small or large, to many metals that have no magnetic order."], "caution": "Some of these results are doubtful; see the notes after them.", "structure": {"cell": {"a": 13.741, "b": 2.729, "c": 4.727, "beta": 109.98}, "sites": [["Co", "2a", 0, 0, 0], ["Ni", "2d", 0, 0.5, 0.5], ["Pd", "4i", 0.1591, 0, 0.8252], ["Pd", "4i", 0.3414, 0, 0.6736]], "relaxed_in": "r²SCAN", "starting_structure": "a calculated one from the Alexandria database"}, "values": {"magnetic_order": "antiferromagnetic", "kind_of_order_is_decided_in_this_method": true, "net_moment_μB_per_formula_unit": 0.0, "site_moments_μB": {"Co": [2.23, -2.23], "Ni": [1.1, -1.1], "Pd1": [0.2, -0.2], "Pd2": [0.23, -0.23]}, "list_of_orders": [{"order": "parallel spins", "energy_meV_per_magnetic_atom": 0}, {"order": "spins opposed in none of the Co–Co pairs at 2.73 Å, none of the Co–Ni pairs at 2.73 Å, half at 6.46 Å and half of the Co–Co pairs at 6.99 Å", "energy_meV_per_magnetic_atom": 3.7}, {"order": "the ground state's order (spins opposed in none of the Co–Co pairs at 2.73 Å, none of the Co–Ni pairs at 2.73 Å, all at 6.46 Å and all of the Co–Co pairs at 6.99 Å)", "energy_meV_per_magnetic_atom": 22}, {"order": "spins opposed in all of the Co–Co pairs at 2.73 Å, half of the Co–Ni pairs at 2.73 Å, half at 6.46 Å and half of the Co–Co pairs at 6.99 Å", "energy_meV_per_magnetic_atom": 66}, {"order": "Co opposed to Ni (spins opposed in none of the Co–Co pairs at 2.73 Å, all of the Co–Ni pairs at 2.73 Å, all at 6.46 Å and none of the Co–Co pairs at 6.99 Å)", "energy_meV_per_magnetic_atom": 108}]}, "ground_state": {"method": "r²SCAN", "program": "dft", "energy_above_hull_meV_per_atom": 32}, "notes_on_the_results": {"notes": ["By their coarse meshes of k-points, the list's energies can be several meV off.", "Another structure of this formula, one built by analogy with a form of NiPd₄Al, in space group Cmmm, lies 29 meV per atom below the crystal.", "Spins are parallel out to 5.46 Å, and opposed in all of the Co–Ni pairs at 6.46 Å and in all of the Co–Co pairs at 7.01 Å. The spins form alternating (100) layers, 6.5 Å apart.", "This is the lowest state found from 12 collinear starts. The list's distances and energies, per Co or Ni atom, are from rougher runs with fewer k-points, on the structure relaxed from parallel spins. With the two compared states relaxed and with the full k-points, this state lies 14.2 meV per Co or Ni atom below parallel spins. The list leaves out further states, from +32 up."]}}